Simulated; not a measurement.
{"what": "Modifying a surface, as before an etch: added F, on bare Al(100)", "coverage": "24 F atoms in the cell, which is 18.9 per nm², or 3/2 for each (1×1) cell of the unreconstructed face", "series": "The coverage changes, through 1, 4, 8, 12, 16, 24 and 32 in the cell.", "method": "Plane-wave PAW DFT in our DFT code, with a smooth cutoff centred on 570 eV, a Γ-centred 3×3 mesh, a dipole correction, and Gaussian smearing of 0.2 eV, extrapolated to zero. Slabs and gases were relaxed in r²SCAN+rVV10. RPBE and rev-vdW-DF2 are single points on the r²SCAN+rVV10 structures and lattice, and of those only rev-vdW-DF2 has dispersion. The cell keeps the untreated lattice, so a modified layer can be strained. Energies have no zero-point, thermal or spin–orbit terms, and none is a barrier. Each slab's energy had a search for lower electronic states, spin-polarised ones included. Each gas is the lowest of a few shapes, in each functional's own lowest spin, which needn't be the measured ground state.", "starting_surface": "Al₈₀, over 127.3 Å². The slab was cut from the bulk crystal, with 5 atomic layers. The lowest 2 are held at the bulk's places.", "search": "Basin hopping with short anneals, on the learned potentials PET-MAD-XS and PET-MAD-S (1.6), which have no spin, tried 21,923 structures, with the added atoms on the surface, in its bonds and beneath it. From the lowest, 200 more were tried on another learned potential. The lowest structures with other added elements were also tried here, first on a learned potential. The surface's own atoms could move, but none was added or lost. A structure didn't count if a molecule had come off, if two like added atoms had bonded, if one lay among the held atoms, or if it stood over 6 Å above the starting top. DFT calculated 18 of them and relaxed 4, with PET-MAD-S choosing the optimiser's steps. DFT ranked them without spin, apart from the few that had a search for lower states. The lowest in this cell needn't be the real surface's form, nor one that it can reach.", "known_errors": "This kind's check against measurements passed for structures, and missed for energies and levels. In r²SCAN+rVV10, 25 bond lengths of adatoms on metals, Si and Ge were off by a mean 1.3% (0.03 Å), and the commonest site was right in all 30 layers, though for I on Ni(100) the lowest structure was a rebuilt one, and not the measured overlayer. It overbound H, O, Cl and I on metals by a mean 12% of the bond to the free atom (0.41 eV in 14 cases, against a mark of 8%), and by 28% in the four with a halogen. On those 14, rev-vdW-DF2 erred by 12% and RPBE by 5%. They take the lowest calculated coverage, which can be below the measured one. In r²SCAN+rVV10, eight changes of a work function, ionisation energy or electron affinity were off by a mean 38% (0.51 eV, against a mark of 25%), and 11 of 12 measured signs were right. The largest error was 87% (2.6 eV), for O on diamond, where the search found a rebuilt layer that the real surface needn't have. Against nine measured enthalpies of reactions among main-group gases, the bare electronic energies were off by a mean 2% (0.16 eV) in r²SCAN+rVV10, 8% in RPBE, 5% in rev-vdW-DF2 and 2% in HSE06. Against four of tungsten's fluorides, which also lack spin–orbit coupling, r²SCAN+rVV10 overbound by a mean 7% (0.9 eV). Removal energies haven't been checked against measurements, and aren't etch rates. They can jump by several eV between coverages, with how well the hole heals. Of about 1,600 whose remaining atoms another calculation also reached, a fifth were over 10% lower with the rest in its lowest known form. RPBE's removal energies can be far below the others'. In one test each on Si, TiN and HfO₂, relaxing the slabs in RPBE at its own volume raised them by 1, 5 and 19% (up to 0.65 eV), which closed under a fifth of that difference. A second search, twice as hard and from another seed, ended over 0.05 eV a cell above or below the first in 3 of 78 plain overlayers, and in 33 of 76 rebuilt layers. Those 33 differed by a median 3% of the mean reaction energy (0.04 eV), and four by over 10%. On the same structures and one k-point, VASP differed from our DFT code by a mean 0.7% in both 173 reaction energies (0.01 eV) and 100 removal energies (0.03 eV). Lower structures can still have been missed. A rebuilt layer's shift of levels depends on the structure that its search ended in, which all the methods share. In 76 such layers a second search moved it by a mean 22% (0.24 eV) in r²SCAN+rVV10, and by up to 2 eV, with a change of sign. It moved 78 plain overlayers' shifts by a mean 4%, and seven of those by 0.05 to 0.5 eV.", "lowest_structure_in_r²SCAN+rVV10": "Back bonds broken in the cell: 42. Added atoms that lie beneath a neighbour: 12. Atoms other than H, N, O, S and halogens that lie over 1.2 Å from the starting places that they best match: 8 Al (up to 3.6 Å; 6 lifted by over 1.5 Å, and at most 2.8). With so many moved, another matching of the atoms could give far fewer broken and new bonds. New bonds among the surface's own atoms: 6 Al–Al.", "reaction_energies_eV (negative is downhill)": [{"reaction": "1/2 F₂(g) → F(surface)", "mean_from_the_starting_surface": {"r²SCAN+rVV10": -4.91, "RPBE": -4.27, "rev-vdW-DF2": -4.63}, "methods_on_its_sign": "they agree", "mean_from_16_to_24_in_the_cell": {"r²SCAN+rVV10": -4.96, "RPBE": -4.38, "rev-vdW-DF2": -4.66}}, {"reaction": "F(g) → F(surface)", "mean_from_the_starting_surface": {"r²SCAN+rVV10": -5.77, "RPBE": -5.25, "rev-vdW-DF2": -5.81}, "methods_on_its_sign": "they agree"}, {"reaction": "HF(g) → F(surface) + 1/2 H₂(g)", "mean_from_the_starting_surface": {"r²SCAN+rVV10": -2.1, "RPBE": -1.57, "rev-vdW-DF2": -1.92}, "methods_on_its_sign": "they agree"}], "taking_off_an_atom": {"about": "The energy to take one atom of the surface into the gas, alone or with ligands from within 5 Å. PET-MAD-S ranked up to 12 unlike atoms that have enough within that reach, mostly with only their own and the nearest others, and DFT relaxed what the easiest of those left behind. That had no further search, so each value is an upper bound on its reaction's energy in this cell. A lone atom was taken from a modified site. Bonds and moves are net changes, since a like atom can drop into the hole. Only these products were tried.", "from_this_surface": [{"leaves_as": "AlF(g)", "its_unpaired_electrons_in_r²SCAN+rVV10": 0, "energy_eV": {"r²SCAN+rVV10": 2.38, "RPBE": 1.32, "rev-vdW-DF2": 1.72}, "methods_on_the_sign": "they agree", "bonds_cut": {"Al–Al": 7, "Al–F": 1}, "net_bonds_gained_by_the_rest": {"Al–Al": 1}, "its_ligands": "It had 1 of its 1 ligand already.", "atoms_tried": 9, "largest_move_of_the_rest_Å": 0.78}, {"leaves_as": "AlF₃(g)", "its_unpaired_electrons_in_r²SCAN+rVV10": 0, "energy_eV": {"r²SCAN+rVV10": 2.74, "RPBE": 1.32, "rev-vdW-DF2": 2.14}, "methods_on_the_sign": "they agree", "bonds_cut": {"Al–Al": 7, "Al–F": 5}, "net_bonds_gained_by_the_rest": {"Al–Al": 3}, "its_ligands": "It had 1 of its 3 ligands, and took 2 from other atoms.", "atoms_tried": 9, "largest_move_of_the_rest_Å": 1.31}], "from_the_starting_surface": [{"leaves_as": "Al(g)", "its_unpaired_electrons_in_r²SCAN+rVV10": 1, "energy_eV": {"r²SCAN+rVV10": 4.15, "RPBE": 3.53, "rev-vdW-DF2": 3.69}, "methods_on_the_sign": "they agree", "bonds_cut": {"Al–Al": 8}, "atoms_tried": 1, "largest_move_of_the_rest_Å": 0.09}]}, "the_modified_layer": {"about": "All in r²SCAN+rVV10, as means over each group. For the surface's own atoms, two numbers are the values before and after the modification. Bonds are judged by distance. A back bond joins two of the starting surface's atoms, other than H and terminal groups, and counts as broken once it's 25% longer or another atom has gone into it. ICOHP (more negative for a stronger covalent bond, and not a bond energy) and the bond order ICOBI come from our DFT code's own, still provisional projection, and compare only between bonds of the same elements. Bader's charges are left out where their basins are in doubt. Löwdin's depend on the projection, and show only trends.", "added_atoms": [{"atoms": "12 F, bonded to 2 Al, with at least one of those over 0.6 Å above it", "height_over_those_Å": -0.27, "Bader_charge_e": -0.92, "Löwdin_charge_e": -0.47, "F–Al": {"length_Å": 1.826, "range_Å": [1.78, 1.87], "ICOHP_eV": -4.93, "ICOBI": 0.36}}, {"atoms": "10 F, bonded to 2 Al", "height_over_those_Å": 0.87, "Bader_charge_e": -0.9, "Löwdin_charge_e": -0.47, "F–Al": {"length_Å": 1.816, "range_Å": [1.79, 1.85], "ICOHP_eV": -5.05, "ICOBI": 0.37}}, {"atoms": "2 F, bonded to 1 Al", "height_over_those_Å": 1.12, "Bader_charge_e": -0.87, "Löwdin_charge_e": -0.54, "F–Al": {"length_Å": 1.635, "ICOHP_eV": -7.86, "ICOBI": 0.66}}], "lowest_and_highest_added_atom_over_the_starting_top_Å": [1.31, 3.91], "mean_distance_to_the_nearest_like_added_atom_Å": {"F": 2.43}, "the_surface's_atoms": [{"atoms": "6 Al, bonded to 1 F of the added atoms", "rise_Å": -0.12, "Bader_charge_e": [0.0, null], "change_of_Löwdin_charge_e": 0.31, "back_bonds_an_atom": {"before": 8.0, "kept": 7.2, "broken": 0.8, "new": {"Al": 0.2}}, "kept_back_bonds": {"to": "Al", "length_Å": [2.842, 2.803], "ICOHP_eV": [-2.0, -2.17], "ICOBI": [0.312, 0.31]}}, {"atoms": "1 Al, bonded to 2 F of the added atoms", "rise_Å": 0.22, "Bader_charge_e": [0.0, 0.87], "change_of_Löwdin_charge_e": 0.68, "back_bonds_an_atom": {"before": 8.0, "kept": 3.0, "broken": 5.0, "new": {"Al": 1.0}}, "kept_back_bonds": {"to": "Al", "length_Å": [2.846, 2.764], "ICOHP_eV": [-1.89, -2.58], "ICOBI": [0.297, 0.398]}}, {"atoms": "1 Al, bonded to 4 F of the added atoms", "rise_Å": 0.68, "Bader_charge_e": [0.0, 1.61], "change_of_Löwdin_charge_e": 1.14, "back_bonds_an_atom": {"before": 8.0, "kept": 3.0, "broken": 5.0, "new": {"Al": 1.0}}, "kept_back_bonds": {"to": "Al", "length_Å": [2.846, 2.992], "ICOHP_eV": [-1.89, -1.76], "ICOBI": [0.297, 0.249]}}, {"atoms": "2 lifted Al, bonded to 5 F of the added atoms", "rise_Å": 2.8, "Bader_charge_e": [0.0, 2.64], "change_of_Löwdin_charge_e": 1.56, "back_bonds_an_atom": {"before": 8.0, "kept": 2.0, "broken": 6.0}, "kept_back_bonds": {"to": "Al", "length_Å": [2.82, 3.12], "ICOHP_eV": [-2.58, -0.38], "ICOBI": [0.39, 0.014]}}, {"atoms": "4 lifted Al, bonded to 6 F of the added atoms", "rise_Å": 2.42, "Bader_charge_e": [0.0, 2.65], "change_of_Löwdin_charge_e": 1.51, "back_bonds_an_atom": {"before": 8.0, "kept": 1.0, "broken": 7.0, "new": {"Al": 2.0}}, "kept_back_bonds": {"to": "Al", "length_Å": [2.82, 3.12], "ICOHP_eV": [-2.58, -0.38], "ICOBI": [0.39, 0.014]}}], "broken_back_bonds_in_the_cell": 42}, "levels_eV": {"work_function_before_and_after": {"r²SCAN+rVV10": [4.42, 4.75], "RPBE": [4.24, 4.61], "rev-vdW-DF2": [4.44, 4.88]}, "its_change": {"r²SCAN+rVV10": 0.33, "RPBE": 0.37, "rev-vdW-DF2": 0.44}}, "other_structures": {"others_that_r²SCAN+rVV10_relaxed_to_within_0.01_to_0.2_eV_a_cell": 2}, "structure": {"about": "Relaxed in r²SCAN+rVV10, in Cartesian Å, and without its 48 deepest atoms.", "cell": [[11.281, 0.0, 0.0], [0.0, 11.281, 0.0], [0.0, 0.0, 27.0]], "added": ["F 8.40 7.22 13.97", "F 2.88 7.22 13.97", "F 11.28 2.74 13.51", "F 5.64 2.68 13.47", "F 1.64 4.81 13.43", "F 9.64 4.81 13.43", "F 7.19 4.79 13.36", "F 4.09 4.79 13.36", "F 8.46 2.54 13.34", "F 2.82 2.55 13.34", "F 9.66 6.43 11.62", "F 1.62 6.43 11.62", "F 7.20 6.52 11.60", "F 4.08 6.52 11.60", "F 11.28 4.07 11.59", "F 5.64 3.95 11.50", "F 2.82 3.92 11.44", "F 8.45 3.92 11.44", "F 10.05 1.89 11.43", "F 1.23 1.89 11.43", "F 6.91 1.78 11.40", "F 4.37 1.78 11.40", "F 10.08 10.78 11.37", "F 1.21 10.78 11.37"], "others": ["Al 8.41 6.03 12.85", "Al 2.87 6.03 12.85", "Al 1.40 3.31 12.49", "Al 9.88 3.31 12.49", "Al 4.24 3.24 12.45", "Al 7.04 3.24 12.45", "Al 11.28 0.75 10.73", "Al 5.64 1.08 10.28", "Al 9.66 9.72 9.96", "Al 1.63 9.72 9.96", "Al 9.91 7.11 9.94", "Al 1.37 7.11 9.94", "Al 4.30 9.88 9.92", "Al 6.98 9.88 9.92", "Al 7.04 7.17 9.90", "Al 4.24 7.17 9.90", "Al 0.00 0.04 8.17", "Al 2.81 5.62 8.09", "Al 8.47 5.62 8.09", "Al 5.64 5.62 8.09", "Al 11.28 5.63 8.09", "Al 11.28 2.83 8.06", "Al 5.64 2.78 8.05", "Al 2.84 0.03 8.04", "Al 8.44 0.03 8.04", "Al 8.48 2.83 8.01", "Al 2.80 2.83 8.01", "Al 11.28 8.54 7.94", "Al 5.64 8.53 7.89", "Al 5.64 11.26 7.86", "Al 8.45 8.46 7.85", "Al 2.84 8.46 7.85"]}, "run_times": ["r²SCAN+rVV10 relaxation of the starting surface in our DFT code, with other functionals' single points (80 atoms): 483 s on 16 vCPUs (AMD EPYC).", "r²SCAN+rVV10 relaxations of a gas in our DFT code, with other functionals' single points, 7 runs (1 to 4 atoms): 29 to 1,851 s each on 8 vCPUs (AMD EPYC, Intel Xeon).", "relaxations with the treatment undone, on the learned potential PET-MAD-S (1.6): 51 s on 32 vCPUs (AMD EPYC 9755).", "r²SCAN+rVV10 relaxations of the surfaces that products leave behind, in our DFT code, with other functionals' single points, 2 runs (79 to 102 atoms): 446 to 784 s each on 32 vCPUs (AMD EPYC, Intel Xeon).", "basin hopping on the learned potentials PET-MAD-XS and PET-MAD-S (1.6), 2 runs (104 atoms): 1,673 to 5,047 s each on 16 vCPUs (AMD EPYC, Intel Xeon).", "random changes to structures, with no calculation: 7 s on 4 vCPUs (AMD EPYC).", "relaxations with a learned potential, and not DFT, 4 runs (104 atoms): 1 to 26 s each on one shared H100.", "r²SCAN+rVV10 relaxations of a coverage's candidates in our DFT code, with other functionals' single points (104 atoms): 2,655 s on 32 vCPUs (Intel Xeon)."]}